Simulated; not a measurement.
{"formula": "ZrSeS", "space_group": "P2_1/m", "property": "refractive index and optical absorption", "method": {"name": "r²SCAN+rVV10 by independent particles, moved to HSE06's gap, without excitons, local fields, phonons or spin–orbit coupling", "program": "dft", "known_error": "In our tests on 54 crystals with direct gaps over 1.2 eV, it missed the refractive index measured below the gap by 3% on average, while Abbe numbers were about a quarter too high, and absorption near the edge was often only half the measured."}, "notes": ["Local fields would lower the index and the absorption most for light polarised perpendicular to its layers. In our tests on four layered semiconductors, that index less the one within the layers was 0.2 to 0.6 too high, so a large birefringence may be half the real one, and a small one many times too small or of the wrong sign.", "The onsets share the error of HSE06's gap. In our tests on 150 semiconductors to which it gave 1 to 4 eV, HSE06 missed the measured gap by 0.3 eV on average, and was up to about 1 eV too narrow in ionic ones."], "caution": "Some of these results are doubtful; see the notes after them.", "values": {"refractive_index_at_long_wavelengths": 3.06, "electronic_permittivity": 9.33, "refractive_index_at_589_nm": 4.31, "refractive_index_at_589_nm_by_polarisation": {"at 3° from c": 3.74, "nearly perpendicular to the bc plane": 4.47, "along b": 4.66}, "birefringence_at_long_wavelengths": 0.48, "birefringence_at_589_nm": 0.92, "abbe_number": null, "onset_of_direct_absorption_at_1_per_μm_eV": 2.0, "onset_above_band_gap_eV": 0.71, "onset_of_direct_absorption_at_10_per_μm_eV": 2.14, "direct_absorption_at_589_nm_per_μm": 5.8, "efficiency_of_an_ideal_solar_cell_0.5_μm_thick_by_direct_absorption_percent": 14.6}, "structure": {"cell": {"a": 6.459, "b": 3.732, "c": 6.075, "beta": 90.66}, "sites": [["Zr", "2e", 0.2452, 0.25, 0.0046], ["Se", "2e", 0.5866, 0.25, 0.2603], ["S", "2e", 0.9141, 0.25, 0.7647]], "relaxed_in": "r²SCAN+rVV10", "starting_structure": "a calculated one from the Alexandria database"}, "ground_state": {"method": "r²SCAN+rVV10", "program": "dft", "energy_above_hull_meV_per_atom": 2, "magnetic_order": "none"}, "notes_on_the_results": {"notes": ["Every transition is moved up by 0.42 eV, which makes the least direct gap 1.50 eV, as in HSE06. The band gap in HSE06 is 1.29 eV, and without phonons nothing is absorbed between the two.", "The transition across r²SCAN+rVV10's least direct gap, at Γ, is forbidden or nearly so: its Kane energy 2|p|²/m is under 0.01 eV. The first transition at that point whose mean Kane energy is 1 eV or more lies 0.51 eV higher.", "Direct absorption that is under 1 per μm, but can still matter in a thick piece, begins at the least direct gap of 1.50 eV.", "The polarisations' onsets lie close together: their spread, from where one reaches 1 per μm to where all do, is 0.08 eV.", "Up to 9 eV, the mean ε₂, smoothed, has peaks of 17 at 2.8 eV and 10 at 5.9 eV.", "Light of 589 nm lies above the direct gap, so the index there is the real part of a complex one, which we haven't tested and which can change fast with the wavelength. The mean index rises by 0.4118 from 656 to 486 nm, for an Abbe number of 8.1, which doesn't count, since the crystal absorbs at or near those wavelengths.", "Sunlight (AM1.5G) offers 36.1 mA/cm² above the band gap of 1.29 eV, of which a film 500 nm thick on a mirror, with no reflection at its front, absorbs 16.3 by direct transitions. With only the radiative loss of a perfect absorber with that gap, a film's efficiency would be 14.6%.", "Spin–orbit coupling, which is left out, narrows the band gap by 0.08 eV, and may move the onsets by as much.", "The remaining notes are on the crystal's structure and ground state.", "At its size, the gap in r²SCAN+rVV10 is typically 20 to 40% too narrow, by our tests, and can be under half the real one."]}, "run_times": {"this_property": ["HSE06 single point with band energies (6 atoms, 108 k-points, bands at 8 k-points): 23 s on 16 vCPUs (AMD EPYC).", "r²SCAN+rVV10 single point with independent-particle optics, 2 runs (6 atoms, 216 k-points): 18 s (1 k-point for the optics, 20 empty bands) and 12 min (38 empty bands) on 4 vCPUs (AMD EPYC).", "Together these used 54 vCPU-minutes."]}}